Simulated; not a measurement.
{"formula": "HoRh", "space_group": "Pm-3m", "property": "relaxed structure and ground state", "method": {"name": "AM05", "program": "VASP 6.6.1", "in_general": "The crystal is relaxed with density functional theory in VASP, a plane-wave PAW code, using AM05, a GGA functional, with spin. DFT starts from a learned potential's guess (PET-MAD or PET-OMat) where that lies near the starting structure, and from the starting structure too where the guess goes far. A few collinear magnetic orders are tried wherever a moment survives, and the relaxation keeps the starting symmetry unless such an order lowers it. All this is at 0 K, for perfectly ordered crystals, without zero-point energy, spin–orbit coupling, a Hubbard U or long-range dispersion forces. VASP gives the energies, forces and stresses, and our own optimiser moves the atoms and the cell, with the stress corrected for the finite cutoff.", "caveats": ["Holding 4f in the core can leave false steps in formation energy against La and Lu, which keep it in the valence. We haven't measured them in AM05. A frozen 4f shell overstates the lanthanides' contraction. In our r²SCAN tests against measured cells, insulators' volumes were typically 2% too large with Pr or Nd and 1 to 2% too small with Dy to Tm, against 0.5% too large with Y, La or Lu.", "Our PAW files hold the 4f electrons of Ho in the core, as those of a trivalent ion, so its 4f moments and levels are left out unless a method treats that shell by name."]}, "notes": ["Ho is calculated as trivalent, with its 4f electrons held in the core, so their moment and levels are left out.", "Holding 4f in the core can leave false steps in formation energy against La and Lu, which keep it in the valence. We haven't measured them in AM05. A frozen 4f shell overstates the lanthanides' contraction. In our r²SCAN tests against measured cells, insulators' volumes were typically 2% too large with Pr or Nd and 1 to 2% too small with Dy to Tm, against 0.5% too large with Y, La or Lu."], "values": {"volume_Å3_per_atom": 18.88, "density_g_per_cm3": 11.78, "formation_energy_eV_per_atom": -0.838, "band_gap_eV": 0.0, "magnetic_order_without_4f_moments": "none"}, "structure": {"cell": {"a": 3.355}, "sites": [["Ho", "1a", 0, 0, 0], ["Rh", "1b", 0.5, 0.5, 0.5]], "relaxed_in": "AM05", "starting_structure": "a measured one from the Crystallography Open Database", "before_relaxation": {"space_group": "Pm-3m", "cell": {"a": 3.377}, "sites": [["Ho", "1a", 0, 0, 0], ["Rh", "1b", 0.5, 0.5, 0.5]]}}, "measured": ["Measured at an unlisted temperature: a = 3.377 Å (Chamard-Bois et al., Solid State Communications 10, 685, 1972; COD 1523385). The relaxed volume is 1.9% smaller."], "notes_on_the_results": {"notes": ["Relaxed HoRh: space group Pm-3m, 2 atoms in the primitive cell, 18.88 Å³ per atom, 11.78 g/cm³", "Neighbours: Ho has 8 Rh at 2.91 Å and 6 Ho at 3.35 Å. Rh has 8 Ho at 2.91 Å and 6 Rh at 3.35 Å.", "Formation energy: −0.838 eV per atom, from hcp Ho (space group P6_3/mmc) and fcc Rh (space group Fm-3m).", "Magnetism: no moments. No lower state came from starting with parallel spins. Ho's 4f moment is left out, since its 4f electrons are held in the core.", "Band gap (AM05): none, so it is a metal. The density of states at the Fermi level, averaged over about 0.1 eV, is 0.44 per eV per atom."]}, "run_times": {"this_calculation": ["VASP, AM05 single point, 3 runs (2 atoms, light settings): from 9 s (11×11×11 k-mesh) to 20 s (11×11×11 k-mesh, spin-polarised) on 16 vCPUs, summing to 40 s.", "The learned potential PET-OMat, finite-difference Hessian to precondition DFT's relaxation, 2 runs (2 atoms): 7 to 9 s each on 4 vCPUs (AMD EPYC).", "VASP, AM05 relaxation, 2 runs (2 atoms, 3 steps): 30 s (1,372 k-points) and 36 s (2,916 k-points) on 16 vCPUs.", "VASP, AM05 single point with band energies (2 atoms, 1,372 k-points, bands at 118 k-points): 12 s on 16 vCPUs (Intel Xeon).", "Together these used 33 vCPU-minutes."]}}